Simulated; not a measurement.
{"step": "CH3CH2OH* + O* → CH3CH2O* + OH*", "covered_by": "O*, 10 in the cell, or 9.8 a nm²", "face": "Ru(0001)", "about": "Part of a network of reactions for the thermal atomic layer deposition of Ru on itself. The slab was cut from the crystal at rev-vdW-DF2's lattice (a = 2.711, c = 4.276 Å), and is 6.4 Å thick, with its lowest 50% of atoms held. In rev-vdW-DF2's tests of this slab with Cl, CO and an adatom, a finer k-mesh than the energies' moved an energy of adsorption by up to 0.01 eV (0.5%), a wider cell (where the site was the same) by 0.01 eV (0.6%), and more held layers by 0.07 eV (3.3%), where the percentages are of those energies' mean size.", "method": "Plane-wave PAW DFT in our DFT code. rev-vdW-DF2 made the structures and vibrations, from starts that learned potentials proposed, and r²SCAN+rVV10, optB88-vdW and RPBE are single points on those structures. optB88-vdW is close kin to rev-vdW-DF2, so their agreement shows little. RPBE has no dispersion, so it binds large fragments too weakly, to the slab and to each other. A star marks what is adsorbed. Energies are electronic, with no zero-point energy unless they say so. PET-MAD ran with D3 dispersion. The slab is Ru64, with its lowest 32 atoms held, in a cell of 1.02 nm² by 25 Å, with a dipole correction. Its k-mesh is 2×2 shifted for structures and 3×3 shifted for energies, which are extrapolated from a Gaussian smearing of 0.2 eV. Each energy had a search for lower electronic states. rev-vdW-DF2's also tested for a magnet, and the other methods have spin only where it found one. In a bond or a structure the slab's atoms are marked (s) and the layer's (l), and z is from the slab's highest atom under the layer alone. Atoms count as bonded within 1.22 times the sum of their covalent radii plus 0.1 Å, and hollows of different stacking aren't told apart. Wavenumbers are with the slab held still, so by the reduced mass the stretch of a bond to one of its atoms is too low, by up to about half where that atom is much the lighter. The layer is held still too, so the stretch of a heavy atom's bond to one of its light atoms can be several times too low. The layer's copies are spectators, and whatever the equation names is added to them. Every structure has that same count, which stay whole on the slab but are arranged anew, and its energy is taken against the layer alone, as its own search arranged it, which needn't be the lowest way. What is added can squeeze the spectators into the rest of a small cell, which can cost more than on a wide face at this coverage. Only a metal atom that is added, bare or in a complex, may bond to spectators, and not if one of its ligands is their like. Any other bond to one counts as another species, and so as another step. Whether such a layer would form, or last at a process's temperature, isn't tested here. Each reactant and product is at its lowest found, in a cell of its own with the whole layer.", "the_layer_alone_in_rev-vdW-DF2": {"copies_by_their_bonds": {"O to 3 Ru": 10}}, "search": "The learned potential PET-MAD began 18 scans and 40 guesses with the bonds half made, tried tops in 80 further arrangements of the spectators, and refined the lowest. DFT tried 3 of its lowest paths, and a lower one may exist. Moves between sites, of the spectators too, are taken to be faster than the step.", "known_errors": ["Against 15 barriers of small molecules on Ru, Rh, Ir and NiAl, derived from measurements (three are those of functionals that match molecular beams, one of them RPBE), the mean absolute error was 0.41 eV (46% of the mean size) in rev-vdW-DF2, 0.50 (55%) in r²SCAN+rVV10, 0.35 (39%) in optB88-vdW and 0.16 (18%) in RPBE. On average rev-vdW-DF2 put the 7 from the gas 0.56 eV (77%) too low, the 5 splittings on the surface 0.29 eV (31%) too low and the 3 recombinations 0.28 eV (22%) too high. In rev-vdW-DF2, 29 differences between them of over 0.2 eV (0.87 on average) were 58% off, and 86% had the right sign. So rev-vdW-DF2 missed our pass mark (0.2 eV and 25%, with differences under 50% off and 85% right in sign). RPBE met it. Trends between faces are barely tested. No measured case had a halogen, a precursor or a large ligand, or was on Mo or a silicide.", "That check is of clean faces. Among spectators only two values were checked, water's binding among O on Ru and CO's barrier to burning among O on Rh (with 0.44 of a layer, against the measured 0.5), and the mean absolute error was 0.18 eV (20% of the mean size) in rev-vdW-DF2, 0.33 (37%) in r²SCAN+rVV10, 0.18 (21%) in optB88-vdW and 0.27 (30%) in RPBE. These are too few for a pass.", "A lower arrangement may exist. A fragment that is no step's reactant has seldom had such a start.", "Of 161 random states and tops on covered faces, a search twice as long from another seed found one lower by over 0.1 eV for 29 (18%), by 1.12 eV at most, and only a higher one for 25. It found one for 1 of the 2 that had none.", "In 14 random cases with no spin in the narrower cells, VASP's r²SCAN+rVV10 gave the saddles' heights over their two ends within 0.008 eV of this program's on average (1.0% of their mean size), and 0.04 eV at worst."], "outcome": "The top is a saddle that was converged on DFT's forces, with a negative curvature along its mode. DFT relaxations from its two sides gave the structures before and after it. Those could stop at 0.05 eV/Å, so either may be a shelf and no true minimum.", "top_above_the_reactants_eV": {"covered": {"rev-vdW-DF2": 0.33, "r²SCAN+rVV10": 0.32, "optB88-vdW": 0.34, "RPBE": 0.48, "range": "0.16 eV, 44% of their mean size (0.02 eV without RPBE)"}, "clean": {"rev-vdW-DF2": 0.45, "r²SCAN+rVV10": 0.52, "optB88-vdW": 0.47, "RPBE": 0.57}}, "top_above_the_products_eV": {"covered": {"rev-vdW-DF2": 0.14, "r²SCAN+rVV10": 0.19, "optB88-vdW": 0.12, "RPBE": 0.11, "range": "0.08 eV, 57% of their mean size (0.07 eV without RPBE)"}, "clean": {"rev-vdW-DF2": 0.47, "r²SCAN+rVV10": 0.54, "optB88-vdW": 0.48, "RPBE": 0.44}}, "reaction_energy_eV": {"covered": {"rev-vdW-DF2": 0.19, "r²SCAN+rVV10": 0.13, "optB88-vdW": 0.22, "RPBE": 0.38, "range": "0.25 eV, 109% of their mean size (0.09 eV without RPBE)", "signs": "agree"}, "clean": {"rev-vdW-DF2": -0.02, "r²SCAN+rVV10": -0.03, "optB88-vdW": -0.01, "RPBE": 0.13}}, "rise_of_the_top_from_the_clean_face_eV": {"rev-vdW-DF2": 0.49, "r²SCAN+rVV10": 0.43, "optB88-vdW": 0.47, "RPBE": 0.63, "range": "0.20 eV, 40% of their mean size (0.06 eV without RPBE)", "signs": "agree"}, "rates": {"about": "By transition-state theory, at kT/h over the highest in free energy of the top and the two sides, with no tunnelling, diffusion or count of equivalent paths. Where two fragments meet, a constant is per site, and is to be multiplied by both coverages. The adsorbate's atoms vibrate harmonically on a rigid slab, with imaginary modes and those under 50 cm⁻¹ raised to that, which understates the entropy of what is loosely bound. They leave out the layer's own vibrations and the entropy of its arrangements.", "°C": [200, 300, 400], "forward": {"rev-vdW-DF2_zero_point_change_to_the_top_eV": -0.13, "rev-vdW-DF2_prefactor_over_the_top_at_300_°C_per_s": "4.1e+12", "log10_rate_constant_per_s": {"rev-vdW-DF2": [10.5, 10.9, 11.2], "r²SCAN+rVV10": [10.6, 10.9, 11.2], "optB88-vdW": [10.4, 10.8, 11.1], "RPBE": [8.9, 9.5, 10.0], "range": [1.7, 1.4, 1.2], "range_without_RPBE": [0.2, 0.1, 0.1]}}, "backward": {"rev-vdW-DF2_zero_point_change_to_the_top_eV": -0.09, "rev-vdW-DF2_prefactor_over_the_top_at_300_°C_per_s": "3.7e+12", "log10_rate_constant_per_s": {"rev-vdW-DF2": [12.1, 12.1, 12.2], "r²SCAN+rVV10": [11.5, 11.7, 11.8], "optB88-vdW": [12.2, 12.3, 12.3], "RPBE": [12.4, 12.4, 12.4], "range": [0.9, 0.7, 0.6], "range_without_RPBE": [0.7, 0.6, 0.5]}}}, "in_rev-vdW-DF2": {"apart": {"CH3CH2OH*": "O to 1 Ru", "O*": "O to 3 Ru", "CH3CH2O*": "O to 3 Ru", "OH*": "O to 3 Ru"}, "along_the_path": {"before": {"eV_against_the_top_on_the_structures_mesh": -0.48, "parting_O8–H9_Å": 0.98, "forming_H9–O10_Å": 2.05, "bonded": "O to 1 Ru; O to 3 Ru"}, "top": {"eV_against_the_top_on_the_structures_mesh": 0.0, "parting_O8–H9_Å": 1.31, "forming_H9–O10_Å": 1.14, "bonded": "O to 1 Ru; O to 2 Ru"}, "after": {"eV_against_the_top_on_the_structures_mesh": -0.02, "parting_O8–H9_Å": 1.55, "forming_H9–O10_Å": 1.03, "bonded": "O to 1 Ru; O to 2 Ru"}}, "at_the_top": {"bonds_to_the_slab_Å": {"O8–Ru(s)": [2.02], "O10–Ru(s)": [2.05, 2.05]}, "own_bonds_Å": {"C1–C5": 1.52, "C5–O8": 1.44}, "bader_charge_e": -0.74, "bader_charges_e": {"C1": 0.03, "C5": 0.47, "O8": -1.02, "O10": -0.93}, "work_function_eV": {"the_layer_alone": 6.38, "with_it": 5.79}, "wavenumbers_cm-1": "595i 42 65 133 151 190 271 325 340 445 543 681 774 886 1015 1060 1124 1133 1262 1333 1358 1427 1429 1447 1544 2929 2948 2993 3018 3030", "to_the_nearest_spectators_Å": ["H7–O(l) 2.40", "H2–O(l) 2.61", "H7–O(l) 2.63"], "structure_Å": "C1 0.00 0.00 3.59; H2 0.25 -0.82 2.90; H3 -1.09 0.01 3.75; H4 0.49 -0.22 4.56; C5 0.49 1.34 3.07; H6 0.31 2.14 3.80; H7 1.57 1.32 2.85; O8 -0.21 1.73 1.88; H9 -1.35 2.37 1.94; O10 -2.26 2.90 1.50; Ru(s) 0.08 1.51 -0.11; Ru(s) -2.62 1.65 -0.10; Ru(s) -1.35 3.85 -0.08; O(l) 2.72 0.09 1.15; O(l) 1.46 -2.36 1.19; O(l) 2.78 3.10 1.34"}}, "run_times": ["a search for a fragment's layers with the learned potential PET-MAD (82 atoms): 707 s on 16 vCPUs (AMD EPYC).", "anneals by molecular dynamics, and relaxations with a learned potential, and not DFT (74 atoms): 107 s on one shared H100.", "relaxations with a learned potential, and not DFT (74 atoms): 1 s on one shared H100.", "rev-vdW-DF2 relaxation of a slab in our DFT code, 4 runs (74 atoms): 36 to 42 s each on 16 vCPUs (AMD EPYC).", "rev-vdW-DF2 single point on a slab in our DFT code, with a search for lower electronic states, 4 runs (74 to 84 atoms): 19 to 439 s each on 16 vCPUs (AMD EPYC, Intel Xeon).", "a search for a fragment's poses with the learned potential PET-MAD (73 atoms): 153 s on 16 vCPUs (AMD EPYC).", "a search for a step's saddles with the learned potential PET-MAD, 2 runs (74 to 84 atoms): 1,257 to 1,328 s each on 16 vCPUs (AMD EPYC).", "a search for a fragment's poses among spectators with the learned potential PET-MAD (83 atoms): 362 s on 16 vCPUs (Intel Xeon).", "rev-vdW-DF2 search for a saddle and its ends in our DFT code, with the learned potential PET-MAD choosing the steps (84 atoms): 528 s on 16 vCPUs (AMD EPYC).", "r²SCAN+rVV10 single point on a slab in our DFT code, with a search for lower electronic states, 2 runs (74 to 84 atoms): 116 to 285 s each on 16 vCPUs (AMD EPYC, Intel Xeon).", "optB88-vdW single point on a slab in our DFT code, with a search for lower electronic states, 2 runs (74 to 84 atoms): 38 to 64 s each on 16 vCPUs (AMD EPYC).", "RPBE single point on a slab in our DFT code, with a search for lower electronic states, 2 runs (74 to 84 atoms): 33 to 55 s each on 16 vCPUs (AMD EPYC).", "rev-vdW-DF2 force constants of an adsorbate by finite differences in our DFT code, 2 runs (84 atoms): 905 to 1,637 s each on 16 vCPUs (Intel Xeon)."]}